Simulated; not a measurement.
{"formula": "V6Mn5Fe", "space_group": "Immm", "property": "plasma frequency and Fermi velocity", "method": {"name": "r²SCAN", "program": "The DFT code and BoltzTraP2 26.3.1", "known_error": "In our tests on 28 metals, its plasma frequencies missed the measured ones by 13% in the median and were mostly too high, most of all in the magnets Fe and FeSn, at 1.7 and 2.6 times the measured."}, "notes": ["BoltzTraP2 interpolated the bands from 578 irreducible k-points. The sums over the Fermi surface are at 300 K, without spin–orbit coupling. The plasma frequency is Drude's, unscreened. All electrons are taken to have one mean free path λ, which isn't calculated. Correlations that make electrons heavier are left out.", "These are the figures of the magnetic order that is given, and can change much with that order.", "The remaining notes are on the crystal's structure and ground state.", "r²SCAN puts the magnetic metals Cr, Fe and Co too low in energy beside many of their compounds, so one that has been made can seem unstable, most of all where that element is among its competing phases.", "r²SCAN can give a metal moments that are too large, or that the real one lacks, and can choose the wrong order.", "r²SCAN's large moments on V made several metals' volumes over 5% too large in our tests."], "values": {"plasma_frequency_eV": 4.1, "rms_fermi_velocity_1e5_m_per_s": 3.59, "resistivity_times_mean_free_path_1e-16_ohm_m2": 12.0, "lowest_plasma_frequency_eV": 4.02, "highest_plasma_frequency_eV": 4.19, "resistivity_times_mean_free_path_along_best_axis_1e-16_ohm_m2": 11.3, "resistivity_times_mean_free_path_along_worst_axis_1e-16_ohm_m2": 12.6, "spin_polarisation_of_current_percent": 56}, "structure": {"cell": {"a": 4.221, "b": 5.961, "c": 12.664}, "sites": [["V", "4g", 0, 0.2517, 0], ["V", "8l", 0, 0.2491, 0.3341], ["Mn", "2b", 0, 0.5, 0.5], ["Mn", "4i", 0, 0, 0.1661], ["Mn", "4j", 0.5, 0, 0.3325], ["Fe", "2c", 0.5, 0.5, 0]], "relaxed_in": "r²SCAN", "starting_structure": "a calculated one from the Alexandria database"}, "ground_state": {"method": "r²SCAN", "program": "dft", "energy_above_hull_meV_per_atom": 3, "magnetic_order": "ferrimagnetic"}, "notes_on_the_results": {"notes": ["The plasma frequency is 4.19 eV along c, 4.10 along b and 4.02 along a, with a root mean square of 4.10.", "The resistivity times λ is 11.3 × 10⁻¹⁶ Ω m² along b, 12.1 along c and 12.6 along a, with a harmonic mean of 12.0.", "The mean plasma frequency is 3.62 eV for the majority spin and 1.94 eV for the minority spin, which add in squares. In these sums the two spins have 0.32 and 0.34 states per eV and atom, with root-mean-square velocities of 4.57 and 2.35 × 10⁵ m/s. With one relaxation time, the current's spin polarisation is 56%, in favour of the majority spin."]}, "run_times": {"this_property": ["r²SCAN single point with band energies, 6 runs (12 atoms, 540 k-points, spin-polarised): from 20 s (bands at 93 k-points) to 44 s (bands at 320 k-points) on 16 vCPUs (AMD EPYC), summing to 3.2 min.", "BoltzTraP2, band interpolation and Boltzmann transport, 3 runs (12 atoms, 18 bands): from 7 s (221 irreducible k-points) to 9 s (578 irreducible k-points) on 4 vCPUs (Intel Xeon), summing to 24 s.", "Together these used 53 vCPU-minutes."]}}